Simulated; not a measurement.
{"formula": "Pt4CuAu", "space_group": "P4/mmm", "property": "band gap", "method": {"name": "HSE06, without phonons or spin–orbit coupling", "program": "dft", "known_error": "In our tests HSE06 closed several narrow gaps, of up to 0.3 eV, and an optical one of 0.75 eV. A zero can also be false where the real crystal has a lower symmetry."}, "caution": "The crystal's structure or ground state is in some doubt; see the notes after the results.", "structure": {"cell": {"a": 2.765, "c": 11.8}, "sites": [["Pt", "2g", 0, 0, 0.3197], ["Pt", "2h", 0.5, 0.5, 0.1504], ["Cu", "1a", 0, 0, 0], ["Au", "1d", 0.5, 0.5, 0.5]], "relaxed_in": "r²SCAN", "starting_structure": "a calculated one from the Alexandria database"}, "values": {"band_gap_eV": 0.0, "band_gap_with_spin_orbit_eV": null}, "ground_state": {"method": "r²SCAN", "program": "dft", "energy_above_hull_meV_per_atom": 72, "band_gap_eV": 0.0, "band_gap_with_spin_orbit_eV": 0.0, "magnetic_order": "none"}, "notes_on_the_results": {"notes": ["HSE06 with spin–orbit coupling wasn't run, since so plain a metal would have no gap with it either.", "The remaining notes are on the crystal's structure and ground state.", "Spin–orbit coupling takes the ground state's density of states at the Fermi level from 1.24 to 0.98 per eV per atom. So large a change may come from a sharp peak, and is then unreliable."]}, "run_times": {"this_property": ["HSE06 single point with band energies (6 atoms, 200 k-points, bands at 6 k-points): 21 s on 16 vCPUs (Intel Xeon)."]}}